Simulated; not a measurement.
{"formula": "Mg2NbVO6", "space_group": "R3", "property": "surface energy and band edges", "of": {"face": "(1 0 -1 4)", "terminations": ["half a plane of O, with 2 O at 0.90 Å and NbV at 1.14 Å beneath it as cut", "half a plane of O, with 2 O at 0.73 Å and 2 Mg at 1.12 Å beneath it as cut"]}, "method": {"name": "r²SCAN+U (U = 1 eV on V) on a slab", "program": "dft"}, "notes": ["The cut leaves half of one plane on each side, and a face that ends in a whole plane can have very different values.", "The cut breaks 10.3 Mg–O (2.06 to 2.21 Å), 7.8 V–O (1.97 to 2.11 Å) and 2.6 Nb–O (2.07 Å) bonds per nm², for the two new faces together.", "The slab's two sides differ, so its energy and stress are their means, and any pair of numbers is in the order of the terminations.", "With a U, the d or f electrons at a face may have several states, and no other was sought.", "The slab is bare and stoichiometric. A learned potential (PET-OMat) chose its cut.", "The remaining notes are on the crystal's structure and ground state.", "In our tests on oxides, the gap in r²SCAN with a U missed measured ones by 0.5 eV on average, and was about as often too wide as too narrow.", "r²SCAN+U can choose the wrong magnetic order, or give one to a crystal that really has none."], "caution": "Some of these results are doubtful; see the notes after them.", "values": {"mean_surface_energy_J_per_m2": null, "ionisation_energy_eV": null, "electron_affinity_eV": null}, "structure": {"cell": {"a": 5.138, "c": 13.877}, "sites": [["Mg", "3a", 0, 0, 0], ["Mg", "3a", 0, 0, 0.4945], ["Nb", "3a", 0, 0, 0.2069], ["V", "3a", 0, 0, 0.7071], ["O", "9b", 0.0396, 0.3485, 0.2728], ["O", "9b", 0.042, 0.6856, 0.7743]], "relaxed_in": "r²SCAN+U (U = 1 eV on V)", "starting_structure": "a calculated one from the Alexandria database", "slab": {"atoms": 60, "thickness_A": 16.4, "surface_cell": {"a": 5.14, "b": 7.52, "gamma": 90.0}}}, "ground_state": {"method": "r²SCAN+U", "program": "dft", "energy_above_hull_meV_per_atom": 39, "magnetic_order": "antiferromagnetic"}, "notes_on_the_results": {"notes": ["As cut, the slab has an electric field inside, from a polar cut or from charge that passes between its sides, and it wasn't relaxed. Another termination of this face needn't have one. Such a field tilts a slab's levels, and makes its energy depend on its thickness. So its figures are unreliable, and none is given as a value."], "on_the_method": {"known_error": "None applies, since it gives no value."}}, "run_times": {"this_property": ["The learned potential PET-OMat, first guess at the structure, which DFT may not use (20 atoms): 11 s on 4 vCPUs (AMD EPYC).", "The learned potential PET-OMat, screening and relaxations of candidate slabs, 7 runs: from 11 s (at most 96 atoms) to 6.2 min (at most 200 atoms, 6 faces) on 16 vCPUs, summing to 23 min.", "r²SCAN+U single point, 28 runs (spin-polarised): from 13 s (20 atoms, 72 k-points) to 41 min (100 atoms, 60 k-points, cell with vacuum) on 16 vCPUs, summing to 3.6 h.", "r²SCAN+U single point, 2 runs (160 atoms, 36 k-points, spin-polarised, cell with vacuum): 49 min each on 32 vCPUs (Intel Xeon).", "r²SCAN+U single point, out of memory (100 atoms, 77 k-points, spin-polarised, cell with vacuum): 32 s on 32 vCPUs (AMD EPYC).", "r²SCAN+U relaxation in a fixed cell, 7 runs (spin-polarised): from 55 s (20 atoms, 66 k-points, 5 steps) to 33 min (160 atoms, 9 k-points, cell with vacuum, 11 steps) on 16 vCPUs, summing to 63 min.", "r²SCAN+U single point with band energies (160 atoms, 12 k-points, bands at 14 k-points, spin-polarised, cell with vacuum): 15 min on 16 vCPUs (Intel Xeon).", "r²SCAN+U single point with band energies (20 atoms, 32 k-points, bands at 1 k-point, spin-polarised): 43 s on 4 vCPUs (Intel Xeon).", "HSE06 single point with band energies (20 atoms, 32 k-points, bands at 5 k-points, spin-polarised): 1.7 min on 16 vCPUs (AMD EPYC).", "Together these used 137 vCPU-hours.", "These runs were for 7 cuts of its faces together."]}}